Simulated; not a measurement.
{"material": "amorphous Ga₀.₆Y₀.₄O₁.₂₉N₀.₁₄ on 4H-SiC", "family": "amorphous insulators on GaN and silicon carbide", "design": {"channel": "4H-SiC", "host": "Ga", "guest": "Y", "share": 0.4, "nitrogen": 0.1}, "what": "one periodic stack of amorphous Ga₀.₆Y₀.₄O₁.₂₉N₀.₁₄ and 4H-SiC(0001), with two interfaces", "formula": "Ga27Y18C120H24N7O69Si120", "method": "Quenched from the melt with the learned potential PET-MAD, and partly relaxed in r²SCAN with the channel's inner planes held. The barriers use this stack's line-up, HSE06 edges for the channel, and dielectric-dependent PBE0 edges for the vibrating glass. The channel is two mirrored halves, whose backs are capped with hydrogen and face each other across a gap.", "check_against_measurements": {"summary": "Barriers for holes were compared with 18 photoemission values from three groups, mostly of simple oxides on GaN. A change of insulator within one group's values was 0.63 eV off, against 1.03 eV for predicting no change, but among the metal oxides alone it was hardly better than predicting no change. Barriers for electrons failed the same check (1.6 eV off, no better than no change), and oxynitrides, the interface's own dipole and the other properties are unchecked.", "properties": {"barrier for holes": {"bar": "missed, with an error in a change of 0.63 eV, where 0.5 was allowed and predicting no change gives 1.03", "least_change_taken_as_resolved": "0.65 eV"}}, "failed": {"barrier for electrons": "an error in a change of 1.63 eV, against a bar of 0.50 and 1.60 for predicting no change"}}, "known_limit": "Against 12 measured cases on GaN and SiC, ten of this method's conduction edges were within about 0.8 eV, as often high as low. MgO's was about 3 eV too low, and that of an oxide of Al and Ti 1.5 eV too high. So a change in the barrier for electrons between insulators was no better than predicting none.", "caveats": ["By our own rule, a cell is partly crystallised if its cations' strongest Bragg peak is over half a perfect crystal's. Glassy ones have 0.15 to 0.4 of it, and some lie between.", "The hybrid's gaps of these glasses can miss those of real films by about 2 eV either way. Silica's is 9.9 eV against a measured 8.9 (Afanas'ev and Stesmans, 2000), and MgO's barriers on GaN are 2.3 eV for holes and 0.1 for electrons, against a measured 1.2 and 2.8 (Supardan and colleagues, 2019)."], "quench_ps": 13.8, "partly_crystallised": false, "strongest_bragg_peak_of_the_cations": 0.201, "barriers_ev": {"electrons": -0.441, "holes": 2.119}, "r2scan_gap_at_one_k_point_ev": 2.216, "largest_force_left_ev_angstrom": 0.061, "structure_from_learned_potential": {"lattice_angstrom": [[9.228, 5.328, 0.0], [-9.228, 5.328, 0.0], [0.0, 0.0, 45.637]], "sites_fractional": [["Si", 0.0027, 0.5025, 0.6006], ["Si", 0.164, 0.8346, 0.6003], ["Si", 0.002, 0.0031, 0.6002], ["Si", 0.1692, 0.3332, 0.6004], ["Si", 0.3345, 0.6737, 0.6006], ["Si", 0.3346, 0.1684, 0.6015], ["Si", 0.503, 0.5056, 0.6003], ["Si", 0.6675, 0.8387, 0.6009], ["Si", 0.5002, 0.003, 0.6009], ["Si", 0.6712, 0.3377, 0.6007], ["Si", 0.8328, 0.669, 0.6001], ["Si", 0.8371, 0.1691, 0.5999], ["C", 0.1677, 0.6699, 0.5867], ["C", 0.3332, 0.0018, 0.5874], ["C", 0.1692, 0.1681, 0.5866], ["C", 0.3339, 0.5043, 0.5874], ["C", 0.501, 0.837, 0.5868], ["C", 0.5015, 0.3357, 0.5876], ["C", 0.6681, 0.6716, 0.5867], ["C", 0.835, 0.0019, 0.5866], ["C", 0.6683, 0.1687, 0.5872], ["C", 0.8362, 0.5038, 0.5867], ["C", 0.9992, 0.8353, 0.5864], ["C", 0.0033, 0.3358, 0.5867], ["Si", 0.1668, 0.6672, 0.5454], ["Si", 0.3332, 0.0004, 0.5456], ["Si", 0.1671, 0.1668, 0.5453], ["Si", 0.3332, 0.5008, 0.5456], ["Si", 0.5001, 0.8339, 0.5454], ["Si", 0.5, 0.3334, 0.5458], ["Si", 0.667, 0.6677, 0.5454], ["Si", 0.8335, 0.0, 0.5453], ["Si", 0.6667, 0.1669, 0.5456], ["Si", 0.8338, 0.5007, 0.5454], ["Si", 0.9997, 0.8336, 0.5452], ["Si", 0.0006, 0.3337, 0.5454], ["C", 0.1667, 0.5, 0.5316], ["C", 0.3333, 0.8333, 0.5316], ["C", 0.1667, 1.0, 0.5316], ["C", 0.3333, 0.3333, 0.5316], ["C", 0.5, 0.6667, 0.5316], ["C", 0.5, 0.1667, 0.5316], ["C", 0.6667, 0.5, 0.5316], ["C", 0.8333, 0.8333, 0.5316], ["C", 0.6667, 1.0, 0.5316], ["C", 0.8333, 0.3333, 0.5316], ["C", 0.0, 0.6667, 0.5316], ["C", 0.0, 0.1667, 0.5316], ["Si", 0.1667, 0.5, 0.4901], ["Si", 0.3333, 0.8333, 0.4901], ["Si", 0.1667, 1.0, 0.4901], ["Si", 0.3333, 0.3333, 0.4901], ["Si", 0.5, 0.6667, 0.4901], ["Si", 0.5, 0.1667, 0.4901], ["Si", 0.6667, 0.5, 0.4901], ["Si", 0.8333, 0.8333, 0.4901], ["Si", 0.6667, 1.0, 0.4901], ["Si", 0.8333, 0.3333, 0.4901], ["Si", 0.0, 0.6667, 0.4901], ["Si", 0.0, 0.1667, 0.4901], ["C", 0.1667, 0.6667, 0.4763], ["C", 0.3333, 0.0, 0.4763], ["C", 0.1667, 0.1667, 0.4763], ["C", 0.3333, 0.5, 0.4763], ["C", 0.5, 0.8333, 0.4763], ["C", 0.5, 0.3333, 0.4763], ["C", 0.6667, 0.6667, 0.4763], ["C", 0.8333, 0.0, 0.4763], ["C", 0.6667, 0.1667, 0.4763], ["C", 0.8333, 0.5, 0.4763], ["C", 0.0, 0.8333, 0.4763], ["C", 0.0, 0.3333, 0.4763], ["Si", 0.1667, 0.6667, 0.435], ["Si", 0.3333, 0.0, 0.435], ["Si", 0.1667, 0.1667, 0.435], ["Si", 0.3333, 0.5, 0.435], ["Si", 0.5, 0.8333, 0.435], ["Si", 0.5, 0.3333, 0.435], ["Si", 0.6667, 0.6667, 0.435], ["Si", 0.8333, 0.0, 0.435], ["Si", 0.6667, 0.1667, 0.435], ["Si", 0.8333, 0.5, 0.435], ["Si", 0.0, 0.8333, 0.435], ["Si", 0.0, 0.3333, 0.435], ["C", 1.0, 0.5, 0.4213], ["C", 0.1667, 0.8333, 0.4213], ["C", 0.0, 0.0, 0.4213], ["C", 0.1667, 0.3333, 0.4213], ["C", 0.3333, 0.6667, 0.4213], ["C", 0.3333, 0.1667, 0.4213], ["C", 0.5, 0.5, 0.4213], ["C", 0.6667, 0.8333, 0.4213], ["C", 0.5, 1.0, 0.4213], ["C", 0.6667, 0.3333, 0.4213], ["C", 0.8333, 0.6667, 0.4213], ["C", 0.8333, 0.1667, 0.4213], ["Si", 1.0, 0.5, 0.3798], ["Si", 0.1667, 0.8333, 0.3798], ["Si", 0.0, 0.0, 0.3798], ["Si", 0.1667, 0.3333, 0.3798], ["Si", 0.3333, 0.6667, 0.3798], ["Si", 0.3333, 0.1667, 0.3798], ["Si", 0.5, 0.5, 0.3798], ["Si", 0.6667, 0.8333, 0.3798], ["Si", 0.5, 1.0, 0.3798], ["Si", 0.6667, 0.3333, 0.3798], ["Si", 0.8333, 0.6667, 0.3798], ["Si", 0.8333, 0.1667, 0.3798], ["C", 0.1667, 0.6667, 0.366], ["C", 0.3333, 0.0, 0.366], ["C", 0.1667, 0.1667, 0.366], ["C", 0.3333, 0.5, 0.366], ["C", 0.5, 0.8333, 0.366], ["C", 0.5, 0.3333, 0.366], ["C", 0.6667, 0.6667, 0.366], ["C", 0.8333, 0.0, 0.366], ["C", 0.6667, 0.1667, 0.366], ["C", 0.8333, 0.5, 0.366], ["C", 0.0, 0.8333, 0.366], ["C", 0.0, 0.3333, 0.366], ["H", 0.1667, 0.6667, 0.3425], ["H", 0.3333, 0.0, 0.3425], ["H", 0.1667, 0.1667, 0.3425], ["H", 0.3333, 0.5, 0.3425], ["H", 0.5, 0.8333, 0.3425], ["H", 0.5, 0.3333, 0.3425], ["H", 0.6667, 0.6667, 0.3425], ["H", 0.8333, 0.0, 0.3425], ["H", 0.6667, 0.1667, 0.3425], ["H", 0.8333, 0.5, 0.3425], ["H", 0.0, 0.8333, 0.3425], ["H", 0.0, 0.3333, 0.3425], ["Si", 0.998, 0.4959, 0.0009], ["Si", 0.1659, 0.8333, 0.9986], ["Si", 0.9979, 0.9985, 0.9983], ["Si", 0.1666, 0.3347, 0.9992], ["Si", 0.3325, 0.6696, 0.0024], ["Si", 0.3312, 0.1662, 0.0], ["Si", 0.4984, 0.5, 0.9982], ["Si", 0.6664, 0.8349, 0.9996], ["Si", 0.4997, 0.0038, 0.0004], ["Si", 0.6683, 0.3364, 0.0011], ["Si", 0.8357, 0.6652, 0.9995], ["Si", 0.8319, 0.1659, 0.0001], ["C", 0.1637, 0.6662, 0.0141], ["C", 0.3322, 0.0004, 0.0136], ["C", 0.1649, 0.1669, 0.0124], ["C", 0.3322, 0.5001, 0.0134], ["C", 0.5009, 0.8369, 0.0138], ["C", 0.4985, 0.3337, 0.0135], ["C", 0.6663, 0.6669, 0.0127], ["C", 0.8332, 0.9997, 0.0134], ["C", 0.6667, 0.1677, 0.014], ["C", 0.8342, 0.4993, 0.0146], ["C", 0.0006, 0.8349, 0.013], ["C", 0.0001, 0.3309, 0.014], ["Si", 0.1657, 0.6667, 0.0553], ["Si", 0.333, 0.0, 0.055], ["Si", 0.1661, 0.1666, 0.0547], ["Si", 0.333, 0.4995, 0.055], ["Si", 0.5006, 0.8344, 0.0553], ["Si", 0.4997, 0.3336, 0.0549], ["Si", 0.6666, 0.6667, 0.0545], ["Si", 0.8335, 0.9996, 0.0549], ["Si", 0.6666, 0.1668, 0.0553], ["Si", 0.8335, 0.5, 0.0555], ["Si", 0.0001, 0.8338, 0.0546], ["Si", 0.0003, 0.3328, 0.0553], ["C", 0.1667, 0.5, 0.0688], ["C", 0.3333, 0.8333, 0.0688], ["C", 0.1667, 1.0, 0.0688], ["C", 0.3333, 0.3333, 0.0688], ["C", 0.5, 0.6667, 0.0688], ["C", 0.5, 0.1667, 0.0688], ["C", 0.6667, 0.5, 0.0688], ["C", 0.8333, 0.8333, 0.0688], ["C", 0.6667, 1.0, 0.0688], ["C", 0.8333, 0.3333, 0.0688], ["C", 0.0, 0.6667, 0.0688], ["C", 0.0, 0.1667, 0.0688], ["Si", 0.1667, 0.5, 0.1103], ["Si", 0.3333, 0.8333, 0.1103], ["Si", 0.1667, 1.0, 0.1103], ["Si", 0.3333, 0.3333, 0.1103], ["Si", 0.5, 0.6667, 0.1103], ["Si", 0.5, 0.1667, 0.1103], ["Si", 0.6667, 0.5, 0.1103], ["Si", 0.8333, 0.8333, 0.1103], ["Si", 0.6667, 1.0, 0.1103], ["Si", 0.8333, 0.3333, 0.1103], ["Si", 0.0, 0.6667, 0.1103], ["Si", 0.0, 0.1667, 0.1103], ["C", 0.1667, 0.6667, 0.1242], ["C", 0.3333, 0.0, 0.1242], ["C", 0.1667, 0.1667, 0.1242], ["C", 0.3333, 0.5, 0.1242], ["C", 0.5, 0.8333, 0.1242], ["C", 0.5, 0.3333, 0.1242], ["C", 0.6667, 0.6667, 0.1242], ["C", 0.8333, 0.0, 0.1242], ["C", 0.6667, 0.1667, 0.1242], ["C", 0.8333, 0.5, 0.1242], ["C", 0.0, 0.8333, 0.1242], ["C", 0.0, 0.3333, 0.1242], ["Si", 0.1667, 0.6667, 0.1655], ["Si", 0.3333, 0.0, 0.1655], ["Si", 0.1667, 0.1667, 0.1655], ["Si", 0.3333, 0.5, 0.1655], ["Si", 0.5, 0.8333, 0.1655], ["Si", 0.5, 0.3333, 0.1655], ["Si", 0.6667, 0.6667, 0.1655], ["Si", 0.8333, 0.0, 0.1655], ["Si", 0.6667, 0.1667, 0.1655], ["Si", 0.8333, 0.5, 0.1655], ["Si", 0.0, 0.8333, 0.1655], ["Si", 0.0, 0.3333, 0.1655], ["C", 1.0, 0.5, 0.1792], ["C", 0.1667, 0.8333, 0.1792], ["C", 0.0, 0.0, 0.1792], ["C", 0.1667, 0.3333, 0.1792], ["C", 0.3333, 0.6667, 0.1792], ["C", 0.3333, 0.1667, 0.1792], ["C", 0.5, 0.5, 0.1792], ["C", 0.6667, 0.8333, 0.1792], ["C", 0.5, 1.0, 0.1792], ["C", 0.6667, 0.3333, 0.1792], ["C", 0.8333, 0.6667, 0.1792], ["C", 0.8333, 0.1667, 0.1792], ["Si", 1.0, 0.5, 0.2207], ["Si", 0.1667, 0.8333, 0.2207], ["Si", 0.0, 0.0, 0.2207], ["Si", 0.1667, 0.3333, 0.2207], ["Si", 0.3333, 0.6667, 0.2207], ["Si", 0.3333, 0.1667, 0.2207], ["Si", 0.5, 0.5, 0.2207], ["Si", 0.6667, 0.8333, 0.2207], ["Si", 0.5, 1.0, 0.2207], ["Si", 0.6667, 0.3333, 0.2207], ["Si", 0.8333, 0.6667, 0.2207], ["Si", 0.8333, 0.1667, 0.2207], ["C", 0.1667, 0.6667, 0.2345], ["C", 0.3333, 0.0, 0.2345], ["C", 0.1667, 0.1667, 0.2345], ["C", 0.3333, 0.5, 0.2345], ["C", 0.5, 0.8333, 0.2345], ["C", 0.5, 0.3333, 0.2345], ["C", 0.6667, 0.6667, 0.2345], ["C", 0.8333, 0.0, 0.2345], ["C", 0.6667, 0.1667, 0.2345], ["C", 0.8333, 0.5, 0.2345], ["C", 0.0, 0.8333, 0.2345], ["C", 0.0, 0.3333, 0.2345], ["H", 0.1667, 0.6667, 0.2579], ["H", 0.3333, 0.0, 0.2579], ["H", 0.1667, 0.1667, 0.2579], ["H", 0.3333, 0.5, 0.2579], ["H", 0.5, 0.8333, 0.2579], ["H", 0.5, 0.3333, 0.2579], ["H", 0.6667, 0.6667, 0.2579], ["H", 0.8333, 0.0, 0.2579], ["H", 0.6667, 0.1667, 0.2579], ["H", 0.8333, 0.5, 0.2579], ["H", 0.0, 0.8333, 0.2579], ["H", 0.0, 0.3333, 0.2579], ["Y", 0.039, 0.9846, 0.7196], ["Ga", 0.5528, 0.3424, 0.8159], ["Ga", 0.004, 0.5335, 0.7662], ["O", 0.3294, 0.1604, 0.9634], ["O", 0.8195, 0.5277, 0.8947], ["Ga", 0.9788, 0.8325, 0.6556], ["Y", 0.5083, 0.8671, 0.9291], ["O", 0.4541, 0.2734, 0.85], ["Ga", 0.4206, 0.1439, 0.7569], ["O", 0.1716, 0.827, 0.9634], ["O", 0.3932, 0.6114, 0.7709], ["O", 0.2158, 0.0401, 0.7598], ["O", 0.0573, 0.9952, 0.8094], ["N", 0.7097, 0.7986, 0.7975], ["Y", 0.247, 0.5153, 0.8715], ["O", 0.8398, 0.6489, 0.9648], ["O", 0.3382, 0.6895, 0.6373], ["O", 0.6659, 0.8585, 0.637], ["O", 0.8401, 0.8763, 0.6865], ["O", 0.1314, 0.4675, 0.6898], ["O", 0.5021, 0.0188, 0.9636], ["Y", 0.185, 0.8834, 0.7986], ["O", 0.0428, 0.4054, 0.7841], ["O", 0.4714, 0.1622, 0.7962], ["O", 0.8486, 0.1712, 0.6357], ["O", 0.1243, 0.6652, 0.7373], ["O", 0.3277, 0.1621, 0.6379], ["O", 0.1655, 0.3395, 0.9612], ["O", 0.7903, 0.7675, 0.9176], ["Y", 0.3339, 0.51, 0.665], ["O", 0.9039, 0.0529, 0.8483], ["Ga", 0.8419, 0.018, 0.6597], ["Y", 0.2158, 0.1633, 0.8475], ["O", 0.6816, 0.0249, 0.6809], ["Y", 0.4272, 0.0896, 0.6771], ["O", 0.6725, 0.6065, 0.7134], ["Ga", 0.8507, 0.0945, 0.8843], ["Ga", 0.6903, 0.0737, 0.7203], ["O", 0.9155, 0.7733, 0.7447], ["Ga", 0.9853, 0.3051, 0.9433], ["O", 0.82, 0.4728, 0.7485], ["Ga", 0.2563, 0.9141, 0.881], ["O", 0.2238, 0.3043, 0.8828], ["O", 0.492, 0.7165, 0.6895], ["O", 0.4236, 0.4008, 0.6861], ["Ga", 0.6684, 0.7704, 0.7057], ["N", 0.5254, 0.0861, 0.731], ["Ga", 0.5007, 0.1802, 0.9475], ["O", 0.8892, 0.7331, 0.8425], ["O", 0.8963, 0.5456, 0.6866], ["O", 0.5689, 0.5067, 0.8016], ["Ga", 0.3554, 0.3175, 0.7213], ["O", 0.1437, 0.8258, 0.6362], ["O", 0.5221, 0.277, 0.9138], ["Ga", 0.9501, 0.6621, 0.7192], ["Ga", 0.658, 0.312, 0.729], ["Ga", 0.8274, 0.9356, 0.9376], ["N", 0.5075, 0.3412, 0.7457], ["Ga", 0.5394, 0.0296, 0.8012], ["O", 0.3373, 0.6784, 0.9664], ["Ga", 0.3736, 0.5461, 0.9429], ["O", 0.1256, 0.7307, 0.8928], ["O", 0.8586, 0.2552, 0.7177], ["N", 0.4912, 0.4947, 0.9607], ["O", 0.6653, 0.8513, 0.9635], ["O", 0.1453, 0.0057, 0.8912], ["Ga", 0.118, 0.1371, 0.7771], ["Ga", 0.2298, 0.4299, 0.7762], ["Ga", 0.5095, 0.8607, 0.6615], ["O", 0.4918, 0.9992, 0.6371], ["O", 0.663, 0.3357, 0.9651], ["Ga", 0.5106, 0.6483, 0.8068], ["O", 0.6206, 0.0815, 0.8369], ["Y", 0.5644, 0.1811, 0.8742], ["O", 0.0207, 0.1574, 0.6867], ["O", 0.9989, 0.4776, 0.9651], ["O", 0.8297, 0.6732, 0.6366], ["Y", 0.6812, 0.5212, 0.9333], ["O", 0.6378, 0.2951, 0.6888], ["N", 0.1924, 0.3049, 0.7419], ["O", 0.3915, 0.6114, 0.8368], ["O", 0.511, 0.5196, 0.6356], ["O", 0.0091, 0.6572, 0.7958], ["N", 0.3514, 0.6408, 0.9115], ["Y", 0.3816, 0.7952, 0.7373], ["O", 0.971, 0.1401, 0.9173], ["Y", 0.9422, 0.7719, 0.889], ["O", 0.3564, 0.8576, 0.6886], ["Y", 0.849, 0.3306, 0.6682], ["O", 0.9961, 0.0033, 0.9619], ["Ga", 0.9169, 0.4367, 0.885], ["O", 0.212, 0.2875, 0.8041], ["O", 0.7245, 0.0987, 0.7837], ["Ga", 0.0556, 0.3042, 0.7145], ["Y", 0.1929, 0.1756, 0.9247], ["O", 0.0099, 0.4929, 0.8488], ["O", 0.0099, 0.5017, 0.6362], ["O", 0.7068, 0.9617, 0.907], ["O", 0.8067, 0.2407, 0.8751], ["Ga", 0.1691, 0.164, 0.6591], ["Ga", 0.759, 0.9517, 0.772], ["O", 0.1816, 0.3248, 0.6364], ["Y", 0.1518, 0.6541, 0.936], ["O", 0.428, 0.9836, 0.9003], ["Ga", 0.8671, 0.8825, 0.824], ["O", 0.8329, 0.1673, 0.9642], ["O", 0.253, 0.1275, 0.6957], ["Y", 0.1404, 0.6733, 0.6708], ["O", 0.2672, 0.9615, 0.8424], ["O", 0.3833, 0.883, 0.7817], ["O", 0.9429, 0.0515, 0.757], ["O", 0.0429, 0.4318, 0.9112], ["N", 0.0027, 0.0053, 0.6386], ["O", 0.0621, 0.8219, 0.6909], ["Ga", 0.9077, 0.5745, 0.8296], ["O", 0.6488, 0.8871, 0.7363], ["Y", 0.8484, 0.243, 0.8228], ["Y", 0.6956, 0.5907, 0.7607], ["Y", 0.6553, 0.4967, 0.669], ["O", 0.6847, 0.3468, 0.6362], ["O", 0.7496, 0.3914, 0.8218]]}, "structure_after_r2scan": {"lattice_angstrom": [[9.228, 5.328, 0.0], [-9.228, 5.328, 0.0], [0.0, 0.0, 45.637]], "sites_fractional": [["Si", 0.0017, 0.5, 0.6005], ["Si", 0.1634, 0.8326, 0.6002], ["Si", 0.0007, 0.0006, 0.6001], ["Si", 0.168, 0.3309, 0.6003], ["Si", 0.3337, 0.6717, 0.6004], ["Si", 0.3338, 0.1664, 0.6014], ["Si", 0.5026, 0.5035, 0.6003], ["Si", 0.6664, 0.8368, 0.6006], ["Si", 0.4991, 0.001, 0.6009], ["Si", 0.6702, 0.3359, 0.6007], ["Si", 0.8319, 0.6667, 0.6001], ["Si", 0.8359, 0.1671, 0.5999], ["C", 0.1669, 0.668, 0.5868], ["C", 0.3326, 1.0, 0.5873], ["C", 0.1682, 0.1661, 0.5866], ["C", 0.3332, 0.5023, 0.5876], ["C", 0.5002, 0.8354, 0.5868], ["C", 0.5008, 0.334, 0.5875], ["C", 0.6675, 0.67, 0.5867], ["C", 0.8342, 0.0003, 0.5865], ["C", 0.6674, 0.1671, 0.5873], ["C", 0.8354, 0.5019, 0.5867], ["C", 0.9986, 0.8334, 0.5864], ["C", 0.0023, 0.3338, 0.5867], ["Si", 0.1666, 0.6668, 0.5454], ["Si", 0.3332, 0.0, 0.5456], ["Si", 0.1669, 0.1663, 0.5453], ["Si", 0.333, 0.5004, 0.5456], ["Si", 0.5, 0.8336, 0.5454], ["Si", 0.4999, 0.3331, 0.5458], ["Si", 0.667, 0.6675, 0.5454], ["Si", 0.8334, 0.9998, 0.5453], ["Si", 0.6666, 0.1665, 0.5456], ["Si", 0.8337, 0.5004, 0.5454], ["Si", 0.9995, 0.8332, 0.5452], ["Si", 0.0005, 0.3334, 0.5454], ["C", 0.1667, 0.5, 0.5316], ["C", 0.3333, 0.8333, 0.5316], ["C", 0.1667, 1.0, 0.5316], ["C", 0.3333, 0.3333, 0.5316], ["C", 0.5, 0.6667, 0.5316], ["C", 0.5, 0.1667, 0.5316], ["C", 0.6667, 0.5, 0.5316], ["C", 0.8333, 0.8333, 0.5316], ["C", 0.6667, 1.0, 0.5316], ["C", 0.8333, 0.3333, 0.5316], ["C", 0.0, 0.6667, 0.5316], ["C", 0.0, 0.1667, 0.5316], ["Si", 0.1667, 0.5, 0.4901], ["Si", 0.3333, 0.8333, 0.4901], ["Si", 0.1667, 1.0, 0.4901], ["Si", 0.3333, 0.3333, 0.4901], ["Si", 0.5, 0.6667, 0.4901], ["Si", 0.5, 0.1667, 0.4901], ["Si", 0.6667, 0.5, 0.4901], ["Si", 0.8333, 0.8333, 0.4901], ["Si", 0.6667, 1.0, 0.4901], ["Si", 0.8333, 0.3333, 0.4901], ["Si", 0.0, 0.6667, 0.4901], ["Si", 0.0, 0.1667, 0.4901], ["C", 0.1667, 0.6667, 0.4763], ["C", 0.3333, 0.0, 0.4763], ["C", 0.1667, 0.1667, 0.4763], ["C", 0.3333, 0.5, 0.4763], ["C", 0.5, 0.8333, 0.4763], ["C", 0.5, 0.3333, 0.4763], ["C", 0.6667, 0.6667, 0.4763], ["C", 0.8333, 0.0, 0.4763], ["C", 0.6667, 0.1667, 0.4763], ["C", 0.8333, 0.5, 0.4763], ["C", 0.0, 0.8333, 0.4763], ["C", 0.0, 0.3333, 0.4763], ["Si", 0.1667, 0.6667, 0.435], ["Si", 0.3333, 0.0, 0.435], ["Si", 0.1667, 0.1667, 0.435], ["Si", 0.3333, 0.5, 0.435], ["Si", 0.5, 0.8333, 0.435], ["Si", 0.5, 0.3333, 0.435], ["Si", 0.6667, 0.6667, 0.435], ["Si", 0.8333, 0.0, 0.435], ["Si", 0.6667, 0.1667, 0.435], ["Si", 0.8333, 0.5, 0.435], ["Si", 0.0, 0.8333, 0.435], ["Si", 0.0, 0.3333, 0.435], ["C", 1.0, 0.5, 0.4213], ["C", 0.1667, 0.8333, 0.4213], ["C", 0.0, 0.0, 0.4213], ["C", 0.1667, 0.3333, 0.4213], ["C", 0.3333, 0.6667, 0.4213], ["C", 0.3333, 0.1667, 0.4213], ["C", 0.5, 0.5, 0.4213], ["C", 0.6667, 0.8333, 0.4213], ["C", 0.5, 1.0, 0.4213], ["C", 0.6667, 0.3333, 0.4213], ["C", 0.8333, 0.6667, 0.4213], ["C", 0.8333, 0.1667, 0.4213], ["Si", 1.0, 0.5, 0.3798], ["Si", 0.1667, 0.8333, 0.3798], ["Si", 0.0, 0.0, 0.3798], ["Si", 0.1667, 0.3333, 0.3798], ["Si", 0.3333, 0.6667, 0.3798], ["Si", 0.3333, 0.1667, 0.3798], ["Si", 0.5, 0.5, 0.3798], ["Si", 0.6667, 0.8333, 0.3798], ["Si", 0.5, 1.0, 0.3798], ["Si", 0.6667, 0.3333, 0.3798], ["Si", 0.8333, 0.6667, 0.3798], ["Si", 0.8333, 0.1667, 0.3798], ["C", 0.1667, 0.6667, 0.366], ["C", 0.3333, 0.0, 0.366], ["C", 0.1667, 0.1667, 0.366], ["C", 0.3333, 0.5, 0.366], ["C", 0.5, 0.8333, 0.366], ["C", 0.5, 0.3333, 0.366], ["C", 0.6667, 0.6667, 0.366], ["C", 0.8333, 0.0, 0.366], ["C", 0.6667, 0.1667, 0.366], ["C", 0.8333, 0.5, 0.366], ["C", 0.0, 0.8333, 0.366], ["C", 0.0, 0.3333, 0.366], ["H", 0.1667, 0.6667, 0.3425], ["H", 0.3333, 0.0, 0.3425], ["H", 0.1667, 0.1667, 0.3425], ["H", 0.3333, 0.5, 0.3425], ["H", 0.5, 0.8333, 0.3425], ["H", 0.5, 0.3333, 0.3425], ["H", 0.6667, 0.6667, 0.3425], ["H", 0.8333, 0.0, 0.3425], ["H", 0.6667, 0.1667, 0.3425], ["H", 0.8333, 0.5, 0.3425], ["H", 0.0, 0.8333, 0.3425], ["H", 0.0, 0.3333, 0.3425], ["Si", 0.9974, 0.4942, 0.001], ["Si", 0.1655, 0.8316, 0.9986], ["Si", 0.9974, 0.9967, 0.9986], ["Si", 0.1664, 0.333, 0.9995], ["Si", 0.3322, 0.6682, 0.0022], ["Si", 0.3304, 0.1645, 0.0003], ["Si", 0.4984, 0.4985, 0.9984], ["Si", 0.666, 0.8335, 0.9997], ["Si", 0.4991, 0.002, 0.0004], ["Si", 0.6678, 0.3347, 0.0013], ["Si", 0.835, 0.6638, 0.9997], ["Si", 0.8314, 0.1644, 0.0002], ["C", 0.1636, 0.6647, 0.014], ["C", 0.3317, 0.9988, 0.0136], ["C", 0.1645, 0.1655, 0.0125], ["C", 0.3321, 0.4991, 0.0134], ["C", 0.5003, 0.8354, 0.0137], ["C", 0.4981, 0.3322, 0.0136], ["C", 0.6663, 0.6659, 0.0128], ["C", 0.8327, 0.9985, 0.0134], ["C", 0.6663, 0.1663, 0.0139], ["C", 0.8339, 0.4981, 0.0146], ["C", 0.0003, 0.8333, 0.013], ["C", 0.9997, 0.3295, 0.014], ["Si", 0.1655, 0.6663, 0.0552], ["Si", 0.3328, 0.9996, 0.055], ["Si", 0.166, 0.1663, 0.0547], ["Si", 0.333, 0.4993, 0.055], ["Si", 0.5004, 0.8342, 0.0553], ["Si", 0.4996, 0.3333, 0.055], ["Si", 0.6666, 0.6665, 0.0545], ["Si", 0.8334, 0.9994, 0.0549], ["Si", 0.6666, 0.1665, 0.0553], ["Si", 0.8335, 0.4997, 0.0554], ["Si", 0.0, 0.8334, 0.0546], ["Si", 0.0002, 0.3325, 0.0553], ["C", 0.1667, 0.5, 0.0688], ["C", 0.3333, 0.8333, 0.0688], ["C", 0.1667, 1.0, 0.0688], ["C", 0.3333, 0.3333, 0.0688], ["C", 0.5, 0.6667, 0.0688], ["C", 0.5, 0.1667, 0.0688], ["C", 0.6667, 0.5, 0.0688], ["C", 0.8333, 0.8333, 0.0688], ["C", 0.6667, 1.0, 0.0688], ["C", 0.8333, 0.3333, 0.0688], ["C", 0.0, 0.6667, 0.0688], ["C", 0.0, 0.1667, 0.0688], ["Si", 0.1667, 0.5, 0.1103], ["Si", 0.3333, 0.8333, 0.1103], ["Si", 0.1667, 1.0, 0.1103], ["Si", 0.3333, 0.3333, 0.1103], ["Si", 0.5, 0.6667, 0.1103], ["Si", 0.5, 0.1667, 0.1103], ["Si", 0.6667, 0.5, 0.1103], ["Si", 0.8333, 0.8333, 0.1103], ["Si", 0.6667, 1.0, 0.1103], ["Si", 0.8333, 0.3333, 0.1103], ["Si", 0.0, 0.6667, 0.1103], ["Si", 0.0, 0.1667, 0.1103], ["C", 0.1667, 0.6667, 0.1242], ["C", 0.3333, 0.0, 0.1242], ["C", 0.1667, 0.1667, 0.1242], ["C", 0.3333, 0.5, 0.1242], ["C", 0.5, 0.8333, 0.1242], ["C", 0.5, 0.3333, 0.1242], ["C", 0.6667, 0.6667, 0.1242], ["C", 0.8333, 0.0, 0.1242], ["C", 0.6667, 0.1667, 0.1242], ["C", 0.8333, 0.5, 0.1242], ["C", 0.0, 0.8333, 0.1242], ["C", 0.0, 0.3333, 0.1242], ["Si", 0.1667, 0.6667, 0.1655], ["Si", 0.3333, 0.0, 0.1655], ["Si", 0.1667, 0.1667, 0.1655], ["Si", 0.3333, 0.5, 0.1655], ["Si", 0.5, 0.8333, 0.1655], ["Si", 0.5, 0.3333, 0.1655], ["Si", 0.6667, 0.6667, 0.1655], ["Si", 0.8333, 0.0, 0.1655], ["Si", 0.6667, 0.1667, 0.1655], ["Si", 0.8333, 0.5, 0.1655], ["Si", 0.0, 0.8333, 0.1655], ["Si", 0.0, 0.3333, 0.1655], ["C", 1.0, 0.5, 0.1792], ["C", 0.1667, 0.8333, 0.1792], ["C", 0.0, 0.0, 0.1792], ["C", 0.1667, 0.3333, 0.1792], ["C", 0.3333, 0.6667, 0.1792], ["C", 0.3333, 0.1667, 0.1792], ["C", 0.5, 0.5, 0.1792], ["C", 0.6667, 0.8333, 0.1792], ["C", 0.5, 1.0, 0.1792], ["C", 0.6667, 0.3333, 0.1792], ["C", 0.8333, 0.6667, 0.1792], ["C", 0.8333, 0.1667, 0.1792], ["Si", 1.0, 0.5, 0.2207], ["Si", 0.1667, 0.8333, 0.2207], ["Si", 0.0, 0.0, 0.2207], ["Si", 0.1667, 0.3333, 0.2207], ["Si", 0.3333, 0.6667, 0.2207], ["Si", 0.3333, 0.1667, 0.2207], ["Si", 0.5, 0.5, 0.2207], ["Si", 0.6667, 0.8333, 0.2207], ["Si", 0.5, 1.0, 0.2207], ["Si", 0.6667, 0.3333, 0.2207], ["Si", 0.8333, 0.6667, 0.2207], ["Si", 0.8333, 0.1667, 0.2207], ["C", 0.1667, 0.6667, 0.2345], ["C", 0.3333, 0.0, 0.2345], ["C", 0.1667, 0.1667, 0.2345], ["C", 0.3333, 0.5, 0.2345], ["C", 0.5, 0.8333, 0.2345], ["C", 0.5, 0.3333, 0.2345], ["C", 0.6667, 0.6667, 0.2345], ["C", 0.8333, 0.0, 0.2345], ["C", 0.6667, 0.1667, 0.2345], ["C", 0.8333, 0.5, 0.2345], ["C", 0.0, 0.8333, 0.2345], ["C", 0.0, 0.3333, 0.2345], ["H", 0.1667, 0.6667, 0.2579], ["H", 0.3333, 0.0, 0.2579], ["H", 0.1667, 0.1667, 0.2579], ["H", 0.3333, 0.5, 0.2579], ["H", 0.5, 0.8333, 0.2579], ["H", 0.5, 0.3333, 0.2579], ["H", 0.6667, 0.6667, 0.2579], ["H", 0.8333, 0.0, 0.2579], ["H", 0.6667, 0.1667, 0.2579], ["H", 0.8333, 0.5, 0.2579], ["H", 0.0, 0.8333, 0.2579], ["H", 0.0, 0.3333, 0.2579], ["Y", 0.0353, 0.9792, 0.7192], ["Ga", 0.5422, 0.3297, 0.8163], ["Ga", 0.9936, 0.5182, 0.7663], ["O", 0.3281, 0.1586, 0.9637], ["O", 0.8154, 0.5194, 0.8945], ["Ga", 0.9775, 0.8284, 0.6554], ["Y", 0.5045, 0.8606, 0.9291], ["O", 0.4417, 0.254, 0.85], ["Ga", 0.415, 0.1352, 0.757], ["O", 0.1713, 0.8241, 0.9633], ["O", 0.3848, 0.6003, 0.771], ["O", 0.2105, 0.0323, 0.7592], ["O", 0.046, 0.9816, 0.8083], ["N", 0.702, 0.7873, 0.797], ["Y", 0.2432, 0.5057, 0.872], ["O", 0.8383, 0.6474, 0.9649], ["O", 0.3369, 0.6864, 0.6372], ["O", 0.6652, 0.8559, 0.6368], ["O", 0.8372, 0.8717, 0.6866], ["O", 0.1346, 0.4665, 0.6904], ["O", 0.501, 0.0157, 0.9635], ["Y", 0.1671, 0.864, 0.7964], ["O", 0.0341, 0.392, 0.7844], ["O", 0.4679, 0.1538, 0.796], ["O", 0.8467, 0.1675, 0.6358], ["O", 0.1193, 0.6571, 0.7388], ["O", 0.3255, 0.1582, 0.6378], ["O", 0.166, 0.3371, 0.9614], ["O", 0.7925, 0.7659, 0.9174], ["Y", 0.333, 0.5057, 0.6645], ["O", 0.8989, 0.0401, 0.8486], ["Ga", 0.8395, 0.0132, 0.6595], ["Y", 0.2038, 0.1463, 0.8473], ["O", 0.6783, 0.0185, 0.6809], ["Y", 0.4236, 0.0841, 0.6768], ["O", 0.6703, 0.6021, 0.7141], ["Ga", 0.8483, 0.0857, 0.8847], ["Ga", 0.686, 0.0676, 0.7201], ["O", 0.9166, 0.7673, 0.7454], ["Ga", 0.986, 0.3013, 0.9437], ["O", 0.8136, 0.4629, 0.7481], ["Ga", 0.2538, 0.901, 0.879], ["O", 0.2167, 0.2925, 0.8822], ["O", 0.4915, 0.7105, 0.6887], ["O", 0.421, 0.3969, 0.6864], ["Ga", 0.6658, 0.7653, 0.7058], ["N", 0.5235, 0.0829, 0.7308], ["Ga", 0.5001, 0.1786, 0.9484], ["O", 0.8778, 0.7207, 0.8426], ["O", 0.8953, 0.5407, 0.6868], ["O", 0.564, 0.4962, 0.802], ["Ga", 0.3505, 0.3111, 0.7213], ["O", 0.1427, 0.8228, 0.6362], ["O", 0.5163, 0.2674, 0.914], ["Ga", 0.9494, 0.6566, 0.7194], ["Ga", 0.6501, 0.3044, 0.7287], ["Ga", 0.8263, 0.9319, 0.9381], ["N", 0.5014, 0.3335, 0.7458], ["Ga", 0.5287, 0.0169, 0.8017], ["O", 0.3362, 0.675, 0.9661], ["Ga", 0.3688, 0.5382, 0.9435], ["O", 0.1218, 0.7207, 0.8927], ["O", 0.8557, 0.2482, 0.7172], ["N", 0.4914, 0.4921, 0.9608], ["O", 0.664, 0.8483, 0.9636], ["O", 0.1462, 0.9972, 0.8906], ["Ga", 0.1105, 0.1264, 0.7766], ["Ga", 0.2219, 0.4178, 0.7764], ["Ga", 0.5079, 0.8557, 0.6612], ["O", 0.4897, 0.9951, 0.6371], ["O", 0.6626, 0.3344, 0.9652], ["Ga", 0.5037, 0.6367, 0.8066], ["O", 0.6111, 0.0689, 0.8374], ["Y", 0.5648, 0.1774, 0.8748], ["O", 0.0185, 0.1535, 0.6862], ["O", 0.9984, 0.4747, 0.9651], ["O", 0.8285, 0.6695, 0.6367], ["Y", 0.6801, 0.5192, 0.9339], ["O", 0.6342, 0.291, 0.6886], ["N", 0.1857, 0.2953, 0.7418], ["O", 0.3846, 0.5997, 0.8366], ["O", 0.5105, 0.5158, 0.6357], ["O", 0.9891, 0.6382, 0.7957], ["N", 0.3499, 0.6319, 0.9115], ["Y", 0.3752, 0.7835, 0.7372], ["O", 0.9703, 0.133, 0.9173], ["Y", 0.9401, 0.7652, 0.8886], ["O", 0.3537, 0.8511, 0.6888], ["Y", 0.8447, 0.3257, 0.6678], ["O", 0.9954, 0.0008, 0.9622], ["Ga", 0.9149, 0.4295, 0.8852], ["O", 0.2047, 0.2746, 0.8039], ["O", 0.7157, 0.0861, 0.7846], ["Ga", 0.0529, 0.2995, 0.7141], ["Y", 0.1911, 0.1661, 0.9246], ["O", 0.0027, 0.4832, 0.8486], ["O", 0.0078, 0.4967, 0.6362], ["O", 0.7042, 0.9572, 0.9077], ["O", 0.8052, 0.2321, 0.8752], ["Ga", 0.1662, 0.1594, 0.6586], ["Ga", 0.7524, 0.9426, 0.7718], ["O", 0.1796, 0.3208, 0.6364], ["Y", 0.1491, 0.6499, 0.9364], ["O", 0.4257, 0.9721, 0.898], ["Ga", 0.8584, 0.87, 0.8238], ["O", 0.8331, 0.1652, 0.9642], ["O", 0.2489, 0.1218, 0.6954], ["Y", 0.1381, 0.668, 0.6702], ["O", 0.2461, 0.9375, 0.8402], ["O", 0.374, 0.8737, 0.7812], ["O", 0.9353, 0.0416, 0.7564], ["O", 0.0408, 0.4249, 0.9113], ["N", 0.9998, 0.0004, 0.6386], ["O", 0.0596, 0.8165, 0.6909], ["Ga", 0.8956, 0.5611, 0.8303], ["O", 0.6426, 0.8796, 0.7363], ["Y", 0.8384, 0.231, 0.8232], ["Y", 0.6945, 0.5837, 0.7613], ["Y", 0.6523, 0.4928, 0.669], ["O", 0.683, 0.3442, 0.6363], ["O", 0.7373, 0.3768, 0.824]]}, "definitions": "The barrier for holes is the channel's valence edge less the insulator's, and that for electrons is the insulator's conduction edge less the channel's. By our own rule, the glass's valence edge passes over one filled level for every 20 anions, which in oxides usually puts it 0.2 to 0.7 eV under the highest, and with nitrogen can put it further. Its conduction edge passes over up to as many empty levels that are spread over fewer than ten atoms.", "run_times": ["r²SCAN and HSE06 on the channel's crystal (8 atoms): 8 s on 16 vCPUs (Intel Xeon).", "melt, quench and vibrations of the glass with PET-MAD, 6 runs (114 atoms): 1,025 to 2,283 s each on 4 vCPUs (AMD EPYC, Intel Xeon).", "r²SCAN relaxation of the glass in the DFT code, 6 runs (114 atoms): 193 to 865 s each on 16 vCPUs (AMD EPYC, Intel Xeon).", "levels of the glass in the DFT code, once with HSE06 and twice with dielectric-dependent PBE0, 6 runs (114 atoms): 347 to 786 s each on 16 vCPUs (AMD EPYC).", "melt and quench of the insulator on the channel with PET-MAD, 10 runs (289 atoms): 1,306 to 3,503 s each on 16 vCPUs (AMD EPYC).", "r²SCAN relaxation of the stack in the DFT code, 10 runs (385 atoms): 258 to 488 s each on 16 vCPUs (AMD EPYC, Intel Xeon)."]}